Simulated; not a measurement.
{"material": "Cd(0001) on Mo₂C(101) (ζ-Fe₂N structure)", "family": "metal films on conducting carbides and nitrides", "design": {"metal": "Cd(0001)", "substrate": "Mo2C(101)"}, "interface": "Cd(0001) on Mo₂C(101) (ζ-Fe₂N structure)", "metal_structure": "hcp", "model": "A clean film on a clean face, at 0 K. It is strained to a common cell with at least six of its atoms to a layer, and never to a smaller one or a multiple of that, even where the two lattices match, so it usually meets the face at many different sites. The work of adhesion is the work to part them, or twice the metal's surface energy if that is less. The contact angle follows from it by the Young–Dupré equation.", "method": "r²SCAN+rVV10 with PAW, in the DFT code. The learned potential PET-MAD searched for the face's reconstruction and the film's placing, and DFT relaxed the lowest that it found, with the ceramic's lower half held and the film's outer layers rigid. There is no dipole correction. The search had left different reconstructions on the slab's top and its underside, and the film was laid on each. The first is the top's, and the second is the underside's, copied to the top. The work is counted from the more stable interface, which is the first, to the lower of the two bare slabs and of the two free films. The structures, the distances and the work before the sides relax are that interface's. The ceramic's surface energy is that of a slab with the lower of those two reconstructions on both sides, by r²SCAN+rVV10, with its own PAW datasets and a smooth cutoff centred on 450 eV. Each material's crystal, the ceramic's surface energy and the metal's were calculated once beforehand, and aren't among this design's timed runs. The crystals are from the DFT code, and a surface energy whose method isn't given above is from the DFT code.", "check_against_measurements": {"summary": "The work of adhesion was compared with published wetting, mostly read at second hand (Samsonov 1980, Xiao 1996, Nicholas 1998, Frage 2002, and others). Nearly all is of liquid drops, whose works were divided by 0.78, the median ratio of the liquids' measured tensions to the calculated surface energies. Only six pairs on these crystals were scored, too few for a verdict. Changes between Ag, Cu, Co and Ni on TiN were 0.89 J/m² off, against 1.68 for predicting none. The one change of substrate was 2.7 J/m² off, against a single doubtful angle for Co on ZrN, so the least change is supported only for a change of metal. On TiN and TiC, Ag, Cu, Co and Sn came out 0.5 to 1.2 J/m² too high. Pairs that reacted in the laboratory or were disputed were left out, though some are allowed here, such as Co on TiC. The angle was not scored, and the height is unchecked. Those six are all on the rock salt structure. Two that were found later, Cu on Mo₂C and Ag on Ti₂SnC, were missed by 0.1 and 0.2 J/m². The second was calculated to wet fully, so its value is just twice silver's surface energy. The other structures are unchecked, as are films of Sb, Bi and compounds.", "properties": {"work of adhesion": {"bar": "missed, with an error in a change of 1.30 J/m² where at most 0.45 was allowed, on 4 independent changes where 8 were needed", "least_change_taken_as_resolved": "1.5 J/m²"}}}, "caution": "Some of these results are doubtful; see the notes after them.", "work_of_adhesion_J_per_m2": 0.92, "work_to_part_J_per_m2": 1.96, "work_to_part_before_sides_relax_J_per_m2": 2.82, "work_to_part_by_PET_MAD_J_per_m2": null, "given_back_as_sides_relax_J_per_m2": null, "contact_angle_degrees": 0, "metal_surface_energy_J_per_m2": 0.46, "ceramic_surface_energy_mean_of_both_faces_J_per_m2": 3.02, "first_layer_above_highest_ceramic_atom_angstrom": 1.98, "first_layer_to_nearest_ceramic_atom": {"Cd–Mo": {"least_angstrom": 2.73, "mean_angstrom": 2.94, "film_atoms": 16, "film_atoms_near_the_least": 14, "near_means_within_angstrom": 0.35}, "Cd–C": {"least_angstrom": 2.43, "mean_angstrom": 3.05, "film_atoms": 16, "film_atoms_near_the_least": 7, "near_means_within_angstrom": 0.35}}, "in_the_top_angstrom_of_a_cell_of_the_bare_face": "2 C and 4 Mo, for the reconstruction under the film", "area_angstrom2": 127.2, "film_principal_strains": [0.0238, 0.0172], "angle_as_laid_between_film_shortest_in_plane_bond_and_face_shortest_repeat_degrees": 0.0, "k_mesh": [4, 1, 1], "crystals": ["Mo₂C is indexed in Pbcn, with a = 4.718 Å, b = 6.040 Å, c = 5.197 Å, as DFT relaxed it. It started from the Materials Project's entry mp-1552, which PET-MAD relaxed first."], "structure_relaxed_by_PET_MAD": {"cell_angstrom": [[0.0, 6.04, 0.0], [-21.059, 0.0, 0.0], [0.0, 0.0, 30.515]], "elements": ["Mo", "Mo", "Mo", "Mo", "Mo", "Mo", "C", "C", "C", "C", "C", "C", "Mo", "Mo", "Mo", "Mo", "Mo", "Mo", "Mo", "Mo", "Mo", "Mo", "Mo", "Mo", "C", "C", "C", "C", "C", "C", "Mo", "Mo", "Mo", "Mo", "Mo", "Mo", "Mo", "Mo", "Mo", "Mo", "Mo", "Mo", "C", "C", "C", "C", "C", "C", "Mo", "Mo", "Mo", "Mo", "Mo", "Mo", "Mo", "Mo", "Mo", "Mo", "Mo", "Mo", "C", "C", "C", "C", "C", "C", "Mo", "Mo", "Mo", "Mo", "Mo", "Mo", "Mo", "Mo", "Mo", "Mo", "Mo", "Mo", "C", "C", "C", "C", "C", "C", "Mo", "Mo", "Mo", "Mo", "Mo", "Mo", "Mo", "Mo", "Mo", "Mo", "Mo", "Mo", "C", "C", "C", "C", "C", "C", "Mo", "Mo", "Mo", "Mo", "Mo", "Mo", "Cd", "Cd", "Cd", "Cd", "Cd", "Cd", "Cd", "Cd", "Cd", "Cd", "Cd", "Cd", "Cd", "Cd", "Cd", "Cd", "Cd", "Cd", "Cd", "Cd", "Cd", "Cd", "Cd", "Cd", "Cd", "Cd", "Cd", "Cd", "Cd", "Cd", "Cd", "Cd", "Cd", "Cd", "Cd", "Cd", "Cd", "Cd", "Cd", "Cd", "Cd", "Cd", "Cd", "Cd", "Cd", "Cd", "Cd", "Cd", "Cd", "Cd", "Cd", "Cd", "Cd", "Cd", "Cd", "Cd", "Cd", "Cd", "Cd", "Cd", "Cd", "Cd", "Cd", "Cd"], "positions_angstrom": [[-6.094, 3.778, 5.5], [-13.114, 3.778, 5.5], [-20.134, 3.778, 5.5], [-6.236, 0.759, 5.655], [-13.255, 0.759, 5.655], [-20.275, 0.759, 5.655], [-1.283, 0.702, 5.688], [-8.303, 0.702, 5.688], [-15.323, 0.702, 5.688], [-4.729, 2.273, 5.515], [-11.748, 2.273, 5.515], [-18.768, 2.273, 5.515], [-3.352, 0.756, 6.053], [-10.371, 0.756, 6.053], [-17.391, 0.756, 6.053], [-3.399, 3.776, 6.266], [-10.419, 3.776, 6.266], [-17.439, 3.776, 6.266], [-1.224, 2.31, 7.119], [-8.244, 2.31, 7.119], [-15.264, 2.31, 7.119], [-1.192, 5.34, 7.238], [-8.212, 5.34, 7.238], [-15.232, 5.34, 7.238], [-4.725, 5.299, 5.513], [-11.745, 5.299, 5.513], [-18.765, 5.299, 5.513], [-6.771, 3.784, 7.381], [-13.79, 3.784, 7.381], [-20.81, 3.784, 7.381], [-5.303, 5.31, 7.677], [-12.323, 5.31, 7.677], [-19.343, 5.31, 7.677], [-5.309, 2.242, 7.677], [-12.329, 2.242, 7.677], [-19.348, 2.242, 7.677], [-3.107, 3.813, 8.815], [-10.127, 3.813, 8.815], [-17.147, 3.813, 8.815], [-3.076, 0.716, 8.804], [-10.096, 0.716, 8.804], [-17.116, 0.716, 8.804], [-5.149, 0.739, 9.147], [-12.168, 0.739, 9.147], [-19.188, 0.739, 9.147], [-1.639, 2.281, 9.147], [-8.659, 2.281, 9.147], [-15.678, 2.281, 9.147], [-0.207, 0.736, 9.407], [-7.227, 0.736, 9.407], [-14.247, 0.736, 9.407], [-0.174, 3.756, 9.443], [-7.194, 3.756, 9.443], [-14.213, 3.756, 9.443], [-5.006, 2.298, 10.574], [-12.032, 2.27, 10.627], [-19.068, 2.27, 10.629], [-4.966, 5.335, 10.627], [-11.982, 5.327, 10.647], [-19.008, 5.333, 10.651], [-0.043, 5.288, 10.887], [-7.07, 5.294, 10.864], [-14.084, 5.287, 10.879], [-3.562, 3.783, 10.905], [-10.598, 3.762, 10.935], [-17.624, 3.76, 10.929], [-2.113, 5.294, 11.16], [-9.144, 5.274, 11.171], [-16.157, 5.264, 11.173], [-2.111, 2.286, 11.17], [-9.153, 2.254, 11.166], [-16.176, 2.252, 11.168], [-6.916, 3.784, 12.32], [-13.91, 3.767, 12.347], [-20.974, 3.766, 12.365], [-6.901, 0.715, 12.38], [-13.909, 0.698, 12.414], [-20.956, 0.704, 12.419], [-1.976, 0.768, 12.652], [-8.986, 0.718, 12.649], [-16.016, 0.718, 12.646], [-5.471, 2.279, 12.633], [-12.48, 2.25, 12.726], [-19.542, 2.251, 12.737], [-4.053, 0.735, 12.838], [-11.061, 0.707, 12.944], [-18.104, 0.714, 12.936], [-3.983, 3.755, 12.951], [-10.96, 3.702, 13.014], [-18.026, 3.691, 12.996], [-1.823, 2.405, 13.968], [-8.702, 2.376, 13.898], [-15.73, 2.359, 13.907], [-1.915, 5.263, 14.054], [-8.867, 5.226, 14.061], [-15.921, 5.196, 14.03], [-3.92, 5.369, 14.38], [-10.892, 5.263, 14.44], [-17.96, 5.253, 14.388], [-0.377, 3.879, 14.453], [-7.357, 3.84, 14.488], [-14.35, 3.865, 14.45], [-5.914, 5.368, 14.529], [-12.879, 5.342, 14.651], [-19.946, 5.331, 14.688], [-6.008, 2.281, 14.595], [-13.083, 2.244, 14.704], [-20.248, 2.199, 14.697], [-19.638, 9.773, 17.328], [-19.796, 6.814, 17.296], [-17.67, 8.305, 15.863], [-15.199, 9.634, 16.75], [-17.414, 5.359, 16.706], [-15.044, 6.756, 16.291], [-12.458, 6.74, 17.296], [-10.436, 8.196, 15.966], [-12.443, 3.743, 17.276], [-9.991, 5.112, 16.785], [-7.744, 6.87, 16.387], [-3.928, 9.607, 16.074], [-6.804, 3.879, 16.992], [-4.57, 6.78, 16.672], [-22.472, 6.857, 16.396], [-22.315, 3.847, 16.737], [-21.59, 6.808, 19.624], [-21.544, 3.794, 19.648], [-18.777, 5.316, 19.67], [-16.184, 6.844, 19.216], [-18.78, 8.305, 19.704], [-16.202, 3.787, 19.501], [-13.589, 5.29, 19.615], [-10.673, 6.859, 19.589], [-13.551, 8.31, 19.614], [-10.624, 3.803, 19.596], [-8.063, 5.346, 19.303], [-5.478, 6.815, 19.622], [-8.081, 8.307, 19.169], [-5.451, 3.79, 19.658], [-24.065, 5.296, 18.801], [-24.059, 8.321, 18.896], [-20.525, 8.331, 22.23], [-20.525, 5.311, 22.23], [-17.893, 6.821, 22.23], [-15.26, 8.331, 22.23], [-17.893, 3.801, 22.23], [-15.26, 5.311, 22.23], [-12.628, 6.821, 22.23], [-9.995, 8.331, 22.23], [-12.628, 3.801, 22.23], [-9.995, 5.311, 22.23], [-7.363, 6.821, 22.23], [-4.731, 8.331, 22.23], [-7.363, 3.801, 22.23], [-4.731, 5.311, 22.23], [-23.157, 6.821, 22.23], [-23.157, 3.801, 22.23], [-21.402, 6.821, 25.015], [-21.402, 3.801, 25.015], [-18.77, 5.311, 25.015], [-16.138, 6.821, 25.015], [-18.77, 8.331, 25.015], [-16.138, 3.801, 25.015], [-13.505, 5.311, 25.015], [-10.873, 6.821, 25.015], [-13.505, 8.331, 25.015], [-10.873, 3.801, 25.015], [-8.24, 5.311, 25.015], [-5.608, 6.821, 25.015], [-8.24, 8.331, 25.015], [-5.608, 3.801, 25.015], [-24.035, 5.311, 25.015], [-24.035, 8.331, 25.015]]}, "structure_relaxed_by_DFT": {"cell_angstrom": [[0.0, 6.04, 0.0], [-21.059, 0.0, 0.0], [0.0, 0.0, 30.515]], "elements": ["Mo", "Mo", "Mo", "Mo", "Mo", "Mo", "C", "C", "C", "C", "C", "C", "Mo", "Mo", "Mo", "Mo", "Mo", "Mo", "Mo", "Mo", "Mo", "Mo", "Mo", "Mo", "C", "C", "C", "C", "C", "C", "Mo", "Mo", "Mo", "Mo", "Mo", "Mo", "Mo", "Mo", "Mo", "Mo", "Mo", "Mo", "C", "C", "C", "C", "C", "C", "Mo", "Mo", "Mo", "Mo", "Mo", "Mo", "Mo", "Mo", "Mo", "Mo", "Mo", "Mo", "C", "C", "C", "C", "C", "C", "Mo", "Mo", "Mo", "Mo", "Mo", "Mo", "Mo", "Mo", "Mo", "Mo", "Mo", "Mo", "C", "C", "C", "C", "C", "C", "Mo", "Mo", "Mo", "Mo", "Mo", "Mo", "Mo", "Mo", "Mo", "Mo", "Mo", "Mo", "C", "C", "C", "C", "C", "C", "Mo", "Mo", "Mo", "Mo", "Mo", "Mo", "Cd", "Cd", "Cd", "Cd", "Cd", "Cd", "Cd", "Cd", "Cd", "Cd", "Cd", "Cd", "Cd", "Cd", "Cd", "Cd", "Cd", "Cd", "Cd", "Cd", "Cd", "Cd", "Cd", "Cd", "Cd", "Cd", "Cd", "Cd", "Cd", "Cd", "Cd", "Cd", "Cd", "Cd", "Cd", "Cd", "Cd", "Cd", "Cd", "Cd", "Cd", "Cd", "Cd", "Cd", "Cd", "Cd", "Cd", "Cd", "Cd", "Cd", "Cd", "Cd", "Cd", "Cd", "Cd", "Cd", "Cd", "Cd", "Cd", "Cd", "Cd", "Cd", "Cd", "Cd"], "positions_angstrom": [[-6.094, 3.778, 5.5], [-13.114, 3.778, 5.5], [-20.134, 3.778, 5.5], [-6.236, 0.759, 5.655], [-13.255, 0.759, 5.655], [-20.275, 0.759, 5.655], [-1.283, 0.702, 5.688], [-8.303, 0.702, 5.688], [-15.323, 0.702, 5.688], [-4.729, 2.273, 5.515], [-11.748, 2.273, 5.515], [-18.768, 2.273, 5.515], [-3.352, 0.756, 6.053], [-10.371, 0.756, 6.053], [-17.391, 0.756, 6.053], [-3.399, 3.776, 6.266], [-10.419, 3.776, 6.266], [-17.439, 3.776, 6.266], [-1.224, 2.31, 7.119], [-8.244, 2.31, 7.119], [-15.264, 2.31, 7.119], [-1.192, 5.34, 7.238], [-8.212, 5.34, 7.238], [-15.232, 5.34, 7.238], [-4.725, 5.299, 5.513], [-11.745, 5.299, 5.513], [-18.765, 5.299, 5.513], [-6.771, 3.784, 7.381], [-13.79, 3.784, 7.381], [-20.81, 3.784, 7.381], [-5.303, 5.31, 7.677], [-12.323, 5.31, 7.677], [-19.343, 5.31, 7.677], [-5.309, 2.242, 7.677], [-12.329, 2.242, 7.677], [-19.348, 2.242, 7.677], [-3.107, 3.813, 8.815], [-10.127, 3.813, 8.815], [-17.147, 3.813, 8.815], [-3.076, 0.716, 8.804], [-10.096, 0.716, 8.804], [-17.116, 0.716, 8.804], [-5.149, 0.739, 9.147], [-12.168, 0.739, 9.147], [-19.188, 0.739, 9.147], [-1.639, 2.281, 9.147], [-8.659, 2.281, 9.147], [-15.678, 2.281, 9.147], [-0.207, 0.736, 9.407], [-7.227, 0.736, 9.407], [-14.247, 0.736, 9.407], [-0.174, 3.756, 9.443], [-7.194, 3.756, 9.443], [-14.213, 3.756, 9.443], [-5.025, 2.31, 10.571], [-12.048, 2.288, 10.607], [-19.093, 2.29, 10.612], [-4.98, 5.328, 10.63], [-11.99, 5.327, 10.648], [-19.017, 5.32, 10.644], [-0.055, 5.29, 10.885], [-7.081, 5.291, 10.869], [-14.094, 5.284, 10.881], [-3.567, 3.775, 10.917], [-10.6, 3.758, 10.948], [-17.624, 3.746, 10.944], [-2.133, 5.31, 11.124], [-9.157, 5.292, 11.124], [-16.176, 5.281, 11.122], [-2.126, 2.263, 11.171], [-9.164, 2.233, 11.169], [-16.181, 2.232, 11.17], [-6.956, 3.77, 12.32], [-13.958, 3.757, 12.339], [-21.011, 3.765, 12.347], [-6.943, 0.699, 12.367], [-13.938, 0.682, 12.394], [-20.984, 0.683, 12.4], [-2.001, 0.743, 12.656], [-9.021, 0.688, 12.648], [-16.042, 0.685, 12.632], [-5.519, 2.263, 12.613], [-12.527, 2.239, 12.679], [-19.586, 2.239, 12.698], [-4.092, 0.706, 12.81], [-11.104, 0.685, 12.895], [-18.141, 0.69, 12.886], [-4.031, 3.737, 12.956], [-11.018, 3.686, 13.007], [-18.073, 3.666, 12.996], [-1.857, 2.39, 13.953], [-8.784, 2.391, 13.861], [-15.785, 2.346, 13.876], [-1.952, 5.252, 14.05], [-8.92, 5.226, 14.08], [-15.959, 5.194, 14.028], [-3.945, 5.392, 14.396], [-10.914, 5.286, 14.433], [-17.968, 5.264, 14.374], [-0.423, 3.863, 14.436], [-7.392, 3.822, 14.47], [-14.406, 3.839, 14.446], [-5.94, 5.341, 14.497], [-12.92, 5.315, 14.574], [-19.973, 5.307, 14.602], [-6.05, 2.28, 14.563], [-13.081, 2.287, 14.651], [-20.242, 2.249, 14.658], [-19.677, 9.788, 17.237], [-19.821, 6.82, 17.195], [-17.687, 8.311, 15.863], [-15.221, 9.616, 16.742], [-17.419, 5.362, 16.74], [-15.059, 6.773, 16.217], [-12.49, 6.737, 17.197], [-10.431, 8.213, 16.029], [-12.477, 3.793, 17.186], [-9.953, 5.089, 16.843], [-7.776, 6.885, 16.337], [-3.926, 9.499, 15.969], [-6.852, 3.91, 16.957], [-4.662, 6.741, 16.68], [-22.512, 6.904, 16.354], [-22.361, 3.935, 16.724], [-21.556, 6.844, 19.547], [-21.496, 3.83, 19.596], [-18.774, 5.33, 19.574], [-16.149, 6.852, 19.256], [-18.777, 8.314, 19.596], [-16.178, 3.808, 19.5], [-13.562, 5.315, 19.563], [-10.645, 6.834, 19.466], [-13.521, 8.331, 19.533], [-10.629, 3.766, 19.487], [-8.023, 5.309, 19.38], [-5.47, 6.815, 19.602], [-8.046, 8.283, 19.116], [-5.413, 3.775, 19.608], [-24.061, 5.326, 18.809], [-24.04, 8.342, 18.837], [-20.525, 8.329, 22.122], [-20.525, 5.309, 22.122], [-17.892, 6.819, 22.122], [-15.26, 8.329, 22.122], [-17.892, 3.799, 22.122], [-15.26, 5.309, 22.122], [-12.628, 6.819, 22.122], [-9.995, 8.329, 22.122], [-12.628, 3.799, 22.122], [-9.995, 5.309, 22.122], [-7.363, 6.819, 22.122], [-4.73, 8.329, 22.122], [-7.363, 3.799, 22.122], [-4.73, 5.309, 22.122], [-23.157, 6.819, 22.122], [-23.157, 3.799, 22.122], [-21.402, 6.819, 24.908], [-21.402, 3.799, 24.908], [-18.77, 5.309, 24.908], [-16.138, 6.819, 24.908], [-18.77, 8.329, 24.908], [-16.138, 3.799, 24.908], [-13.505, 5.309, 24.908], [-10.873, 6.819, 24.908], [-13.505, 8.329, 24.908], [-10.873, 3.799, 24.908], [-8.24, 5.309, 24.908], [-5.608, 6.819, 24.908], [-8.24, 8.329, 24.908], [-5.608, 3.799, 24.908], [-24.035, 5.309, 24.908], [-24.035, 8.329, 24.908]]}, "work_of_adhesion_is_capped": "The calculated work to part is larger than the metal's own work of cohesion, so the work of adhesion is the latter. The work to part is the interface's, and a margin of under about 0.1 J/m² doesn't settle which would break first.", "notes_on_the_results": {"warnings": ["The first layer's atoms have moved sideways against one another by 0.8 Å in rms, so that layer has turned or rearranged under the rest of the film, and the results are for that structure.", "The interface on the other reconstruction lies within 0.1 J/m² of this one, which is too near to tell which would form. It has a height of 2.06 Å.", "The film lies on a reconstruction that, when bare, is 0.17 J/m² above the other. The work to part assumes that the face has time to rebuild as it's bared, and would be 2.13 J/m² if it hadn't.", "The face's reconstructions come from short searches, so the film or the bare face may prefer yet another."], "why_null": "work_to_part_by_PET_MAD_J_per_m2 and given_back_as_sides_relax_J_per_m2 weren't calculated for the slabs that give the work to part."}, "run_times": ["search of a film's placings with PET-MAD (172 atoms): 335 s on 16 vCPUs (AMD EPYC).", "r²SCAN+rVV10 relaxation of a slab, 5 runs (64 to 172 atoms): 104 to 1,341 s each on 16 vCPUs (Intel Xeon).", "r²SCAN+rVV10 single point of a bare slab, 2 runs (108 atoms): 43 to 73 s each on 16 vCPUs (Intel Xeon).", "r²SCAN+rVV10 single point of a bare film in the DFT code, 2 runs (64 atoms): 55 to 57 s each on 16 vCPUs (Intel Xeon).", "r²SCAN+rVV10 single point of a joined cell, 2 runs (172 atoms): 117 to 161 s each on 16 vCPUs (Intel Xeon).", "search of a film's placings with PET-MAD (172 atoms): 145 s on 16 vCPUs (Intel Xeon).", "r²SCAN+rVV10 relaxation of a joined cell (172 atoms): 1,455 s on 16 vCPUs (Intel Xeon).", "r²SCAN+rVV10 relaxation of a bare slab, 2 runs (108 atoms): 245 to 419 s each on 16 vCPUs (Intel Xeon).", "r²SCAN+rVV10 relaxation of a bare film in the DFT code, 2 runs (64 atoms): 130 to 1,916 s each on 16 vCPUs (Intel Xeon)."]}